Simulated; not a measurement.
{"title": "Selective deposition: a molecule's loss from a full layer of BuSH [butanethiol] on bare Pt(111), by heat", "notation": "A star marks what is bound to the surface. Where an atom or a bond is called the face's, it may be the layer's.", "scope": "Only a few sorts of loss were searched, and “the by-product” is whatever leaves the layer. The molecule's going back as it came isn't among them. What a scission leaves on the metal wasn't followed further. No other isomer of what leaves was searched.", "series": [{"series": "Selective deposition: a molecule's loss from a layer of BuSH [butanethiol] on each surface, by heat", "what_changes": "the surface"}, {"series": "Selective deposition: a molecule's loss from a layer of each inhibitor on bare Pt(111), by heat", "what_changes": "the inhibitor"}], "method": {"slab": "The slab was cut from the bulk crystal, with 4 atomic layers. The lowest 2 are held at the bulk's places. Its pattern was then repeated in a wider cell. It carries a layer of C₄H₉S from BuSH, held by S–Pt bonds (BuSH → C₄H₉S* + ½ H₂), with 9 in the cell, or 5.4 per nm². Learned potentials proposed that packing, and it's full by our own criterion. For each sort of loss up to three molecules were tried, from the half that the potential finds better held (or the nearest pairs, for a disulfide), and the easiest is given. A weaker one may go sooner, and the last ones later. For this record DFT relaxed all but the 50 held atoms of the slab's 226 (Pt₁₀₀C₃₆H₈₁S₉), in a periodic cell of 13.88 by 13.88 Å at 120° (1.67 nm²) that is 30 Å high.", "dft": "Plane-wave PAW DFT, with a cutoff of 570 eV (around which the plane waves fade out), a 2×2 mesh of k-points shifted from Γ by 0.5 and 0.5 of a step, Gaussian smearing of 0.2 eV and a dipole correction. Each gas is one molecule in a box, at the same cutoff. Structures were converged on r²SCAN+rVV10's own forces, to 0.03 eV/Å unless a doubt says otherwise, by our optimiser, in which a learned potential only chooses the next point. Each energy is then a single point with a search for lower electronic states, magnetic ones included. The values in optB88-vdW, rev-vdW-DF2 and RPBE are such single points on r²SCAN+rVV10's structures, and not those methods' own minima or saddles. RPBE has no dispersion term, so can put a state that dispersion binds, as it does a large adsorbed molecule, far too high.", "search_for_reactions": "The sorts of reaction were chosen by rule, from the molecule's groups and the face's sites. Each was searched with the potential PET-MAD (PET-MAD-S 1.6, learned from r²SCAN without spin), with D3(BJ) added, from many conformers at a few sites of each kind, by climbing from half-made bonds and by driving them. DFT followed the likeliest paths of the likeliest sorts, going by their tops and by how firmly their products are held. A product is its own path's, where one was joined, and a lower one may lie at another site. A saddle has a negative curvature in DFT, and was followed down on both sides. No barrier was searched for between the layer and a path's own start. A lower path, or another reaction altogether, may exist.", "warnings": "The optimiser's points go through the program's interface for dynamics, which can warn of a trajectory's energy whenever the search jumps to an unrelated structure. A real change of electronic state at a given structure shows against its single point, and is then listed as a doubt.", "states": "All of these are r²SCAN+rVV10's, unless a key names another method. An atom's number is its place in the cell, and a bonded neighbour is any atom within about 1.3 times the sum of the covalent radii, which at a saddle can be a mere contact. Energies count from the surface before the step, with any arriving gas far away. An imaginary wavenumber is from DFT's curvature along a direction that the optimiser's model gave, so its size is a lower limit. The dipole is the whole cell's, and is positive where its positive end is on top. Lists of vibrations hold the other atoms still, and so can give a smaller imaginary one. Positions are those of the molecule and the atoms that hold it, with the vacuum along +z."}, "known_errors": ["This method's transition states missed our check against measurements: r²SCAN+rVV10 put 18 of 19, mostly of small molecules on silicon and metals, lower against the gas than experiments do, and was off by 0.38 eV on average (76% of their mean size, or 3.7 decades in a rate at 250 °C), and rev-vdW-DF2 by 0.30 eV (59%). A second check judged r²SCAN+rVV10's mean errors by pass marks that we fixed beforehand. Its measurements are mostly of small molecules, and its desorptions mostly of weakly bound ones, near 200 K. The 55 free-energy barriers to desorption from metals were 22% off, mostly too high, which passes, but is no better than guessing one value for all (rev-vdW-DF2 was 30% off, mostly too low, and misses). Without Au and Ag r²SCAN+rVV10's error is 32%, which would miss. The 31 on bare oxides and graphite were 18% off, which passes (rev-vdW-DF2 was 29% off, and misses). The 20 prefactors of desorption were 1.5 decades off, mostly too high, which only just passes, but is no better than guessing one value for all. The 16 free-energy barriers to a first reaction on metals were 26% off, mostly too low, which misses (rev-vdW-DF2 was 26% off, mostly too low, and misses). The 14 free-energy barriers to a layer's decomposition on metals were 51% off, mostly too high, which misses, and is no better than guessing one value for all (rev-vdW-DF2 was 50% off, and misses). The worst was four times too high, in a perfect layer that left its fragments no free site, and 3 more layers gave no value. The 10 chances that a precursor reacts at a collision were 4.2 decades off, too high in 8, which misses, and is no better than guessing one value for all (rev-vdW-DF2 was 4.0 decades off, too high in 8, and misses). About half of those references are our estimates from the dose that saturates a face, whereas the calculation is for its best site. The 12 chances that H₂ or CH₄ reacts at a collision with a metal were 1.6 decades off, too high in 12, which passes (rev-vdW-DF2 was 1.0 decades off, too high in 10, and passes). The 43 full layers' densities were 27% off, which misses. On metals the outcome was right for 42 of 43 molecules that react on heating, and 18 of 27 that leave whole, which misses. Another 5 of its slowest cases hadn't ended. No rate was checked for a precursor of Mo, Ru or Hf, on a native oxide, or for any precursor on a layer.", "Outside the rates, energies are electronic ones, extrapolated to no smearing, with no zero-point, thermal or entropy terms and no spin–orbit coupling. They hold for this slab and coverage, and the slab's size wasn't varied for this case.", "The layer is one small, perfect patch, and its neighbours' rearranging adds noise to every energy. A molecule beside a gap, a step or an earlier loss may go much sooner. One that has made further bonds to the face or to its neighbours, which this layer leaves out, may go much later.", "These are calculated steps on ideal slabs, and no forecast of whether or where a film grows, even where the methods agree. A rule that we built on such steps called 22 of 50 published cases of selective deposition rightly (44%), where always saying “no selectivity” gets 25."], "doubts": ["Some of these results are doubtful; see the notes after them."], "reactions": [{"sort": "S–C scission", "equation": "C₄H₉S* → C₄H₉* + S*", "reacting_bonds": {"where_the_path's_search_began": "with the C brought to a Pt atom bonded to nine Pt and one S, for the second molecule that was tried", "bonds_to_break": ["S119–C118"], "pairs_that_the_search_drew_together": ["C118–Pt100"]}, "outcome": "One saddle was found on the path.", "reference": "Its energies count from another form of the surface, 0.03 eV below the prepared one in r²SCAN+rVV10.", "values": [{"quantity": "energy of the highest saddle, from the surface before it", "eV": {"r²SCAN+rVV10": 0.74, "optB88-vdW": 0.76, "rev-vdW-DF2": 0.71, "RPBE": 0.98}, "agreement": "The slab's 3 methods with dispersion agree on the sign, and span 0.05 eV, or 7% of r²SCAN+rVV10's value. RPBE, without dispersion, has the same sign as r²SCAN+rVV10."}, {"quantity": "reaction energy with all the products on the surface, from the surface before it", "eV": {"r²SCAN+rVV10": 0.04, "optB88-vdW": 0.09, "rev-vdW-DF2": 0.11, "RPBE": 0.39}, "agreement": "The slab's 3 methods with dispersion agree on the sign, and span 0.07 eV, about a value near zero. RPBE, without dispersion, has the same sign as r²SCAN+rVV10."}], "states": [{"state": "the path's start", "is": "a minimum", "energy_eV": 0.0, "lengths_Å": {"S119–C118": 1.85, "C118–Pt100": 3.31}}, {"state": "the saddle", "is": "a saddle", "energy_eV": 0.74, "lengths_Å": {"S119–C118": 2.24, "C118–Pt100": 2.55}, "imaginary_wavenumber_per_cm": 245, "bonded_neighbours_Å": {"Pt100": "S119 2.28, 9 Pt at 2.72 to 3.01", "C118": "H127 1.09, H128 1.09, C117 1.50, S119 2.24", "S119": "Pt98 2.23, Pt100 2.28, Pt85 2.28, C118 2.24"}, "bader_charges_e": {"Pt100": 0.07, "C118": -0.09, "S119": -0.12}, "work_function_eV": 3.45, "dipole_e_Å": 2.2}, {"state": "the path's end", "is": "a minimum", "energy_eV": 0.04, "lengths_Å": {"S119–C118": 2.84, "C118–Pt100": 2.08}, "bonded_neighbours_Å": {"Pt100": "C118 2.08, S119 2.23, Pt82 2.68, Pt86 2.71, Pt99 2.83, Pt90 2.88", "C118": "H127 1.09, H128 1.09, C117 1.51, Pt100 2.08", "S119": "Pt98 2.22, Pt100 2.23, Pt85 2.24"}, "bader_charges_e": {"Pt100": 0.18, "C118": -0.04, "S119": -0.16}, "work_function_eV": 3.54, "dipole_e_Å": 2.12, "other_bonds_since_the_reactants": "Pt60–Pt100, Pt73–Pt100 and Pt75–Pt100 parted"}], "vibrations_at_its_top": {"method": "r²SCAN+rVV10, harmonic, with imaginary wavenumbers written as negative", "moving_atoms": "CH2PtS", "zero_point_energy_less_the_reactants_eV": -0.05, "wavenumbers_per_cm": [3134, 3065, 1406, 1065, 1028, 760, 670, 400, 327, 310, 261, 160, 112, 109, -181]}, "positions_Å": {"the saddle": "Pt85 -5.47 6.27 12.75; Pt98 -6.97 8.84 12.84; Pt100 -4.00 8.82 12.99; C117 -3.69 8.10 16.56; C118 -4.12 9.10 15.53; S119 -5.60 7.91 14.34; H127 -3.30 9.71 15.17; H128 -4.95 9.74 15.83", "the path's end": "Pt82 -2.75 11.20 12.84; Pt85 -5.54 6.27 12.71; Pt86 -1.31 8.71 12.95; Pt90 -2.69 6.40 12.93; Pt98 -7.03 8.79 12.79; Pt99 -5.50 11.09 12.73; Pt100 -3.92 8.91 13.61; C117 -3.45 8.20 16.57; C118 -3.74 9.35 15.63; S119 -5.74 7.83 14.32; H127 -2.94 10.08 15.68; H128 -4.68 9.84 15.92"}}, {"sort": "loss of an alkene", "equation": "C₄H₉S* → C₄H₈ + SH*", "outcome": "DFT joined no sound path from the reactants to the product. A further search near the proposed top found a saddle.", "doubts": ["Some of these results are doubtful; see the notes after them."], "reference": "Its energies count from another form of the surface, 0.03 eV below the prepared one in r²SCAN+rVV10.", "values": [{"quantity": "energy of the highest saddle, from the surface before it", "eV": {"r²SCAN+rVV10": 1.73, "optB88-vdW": 1.65, "rev-vdW-DF2": 1.61, "RPBE": 1.69}, "agreement": "The slab's 3 methods with dispersion agree on the sign, and span 0.12 eV, or 7% of r²SCAN+rVV10's value. RPBE, without dispersion, has the same sign as r²SCAN+rVV10."}, {"quantity": "reaction energy with the by-product in the gas, from the surface before it", "eV": {"r²SCAN+rVV10": 1.25, "optB88-vdW": 1.24, "rev-vdW-DF2": 1.11, "RPBE": -0.22}, "agreement": "The slab's 3 methods with dispersion agree on the sign, and span 0.14 eV, or 11% of r²SCAN+rVV10's value. RPBE, without dispersion, has the opposite sign to r²SCAN+rVV10."}], "states": [{"state": "the saddle", "lengths_Å": {"H168–S161": 1.56, "S161–C160": 3.5, "C159–H168": 1.4}, "imaginary_wavenumber_per_cm": 678, "bonded_neighbours_Å": {"C159": "H167 1.09, H168 1.40, C160 1.38, C158 1.51", "C160": "H169 1.08, H170 1.08, C159 1.38", "S161": "H168 1.56, Pt79 2.26, Pt82 2.28, Pt99 2.53", "H168": "C159 1.40, S161 1.56"}, "bader_charges_e": {"C159": -0.09, "C160": -0.09, "S161": -0.24, "H168": 0.16}, "work_function_eV": 3.39, "dipole_e_Å": 2.26}, {"state": "the surface after the step", "is": "a minimum", "lengths_Å": {"H224–S217": 1.36}, "bonded_neighbours_Å": {"S217": "H224 1.36, Pt86 2.31, Pt91 2.33", "H224": "S217 1.36"}, "bader_charges_e": {"S217": -0.06, "H224": 0.0}, "work_function_eV": 3.48, "dipole_e_Å": 2.17, "other_bonds_since_the_reactants": "Pt91–S217 formed, and Pt87–S217 parted"}], "notes_on_the_results": {"doubts": ["Its saddle is that of one stage of the reaction, and wasn't joined to the reactants and the product, so a higher one may lie on the way."]}}], "rates": {"about": "Rates are by transition-state theory, from each named method's energies on r²SCAN+rVV10's structures, with a value for each temperature. The spread is the range of the methods' logarithms. rev-vdW-DF2 and optB88-vdW are close kin, so their agreement shows little. Gases are ideal, with their translation, rigid rotation, symmetry number and spin. Calculated vibrations are r²SCAN+rVV10's harmonic ones, of the whole molecule and of the surface's light atoms that it engages. A small imaginary one counts as real, and any under 50 cm⁻¹ is raised to that. Estimated vibrations come from a rule of ours, which turns a gas's rigid motions into soft vibrations and is fitted to calculated ones, so their prefactors are only typical ones. On 919 calculated states, most of them outside that fit, it misses the free energy's thermal part by 12% on average (about 13-fold in a rate at 280 °C), and by far more with bulky ligands, so it's shifted to match a like calculated state where there is one. Every site is taken to cover 0.2 nm², to match the calculated one, to ignore its neighbours and to trap each molecule that strikes it while it's empty. Desorption follows from that by detailed balance. “At once” marks a constant over kT/h, about 10¹³ s⁻¹, where this theory fails and no spread is given. A reaction's rate is how fast an unreacted site is converted for good, if that were its only reaction. A product can fall back until its by-product leaves, or until a further step uses it up, which is assumed to take a second. Only the time that a site spends unreacted is counted, so a rate can exceed that step's. A layer's group that leaves as a molecule counts as lost only once it's in the gas. Tunnelling, other conformers and a weakly bound molecule's free gliding are left out, so the spread isn't the whole error. These are single steps on an ideal face, and not rates of growth.", "celsius": [150, 250, 350, 450], "reactions": [{"equation": "C₄H₉S* → C₄H₉* + S*", "note": "By r²SCAN+rVV10 at 150 °C its product mostly falls back, so its rate rests on the assumed further step, and would be higher if that is quicker, as when its parts move apart on the metal or one of them desorbs.", "vibrations": "calculated and estimated", "over_its_transition_state": {"log10_prefactor_per_second_at_250_C": 12.9, "arrhenius_activation_energy_eV_at_250_C": {"r²SCAN+rVV10": 0.72, "rev-vdW-DF2": 0.69, "optB88-vdW": 0.74}, "log10_rate_constant_per_second": {"r²SCAN+rVV10": [4.4, 6.0, 7.1, 7.9], "rev-vdW-DF2": [4.7, 6.3, 7.4, 8.1], "optB88-vdW": [4.1, 5.8, 7.0, 7.8], "spread": [0.6, 0.5, 0.4, 0.3]}}, "log10_reverse_rate_constant_per_second": {"r²SCAN+rVV10": [4.5, 6.2, 7.4, 8.3], "rev-vdW-DF2": [5.8, 7.2, 8.2, 9.0], "optB88-vdW": [5.0, 6.6, 7.7, 8.5], "spread": [1.3, 1.0, 0.8, 0.7]}, "log10_rate_of_first_reaching_its_product_per_site_per_second": {"r²SCAN+rVV10": [4.4, 6.0, 7.1, 7.9], "rev-vdW-DF2": [4.7, 6.3, 7.4, 8.1], "optB88-vdW": [4.1, 5.8, 7.0, 7.8], "spread": [0.6, 0.5, 0.4, 0.3]}, "log10_rate_per_site_per_second_if_it_were_the_only_reaction": {"r²SCAN+rVV10": [-0.2, -0.2, -0.3, -0.3], "rev-vdW-DF2": [-1.0, -0.9, -0.9, -0.8], "optB88-vdW": [-0.8, -0.7, -0.7, -0.7], "spread": [0.8, 0.7, 0.6, 0.5]}}, {"equation": "C₄H₉S* → C₄H₈ + SH*", "vibrations": "estimated", "over_its_transition_state": {"log10_prefactor_per_second_at_250_C": 12.9, "arrhenius_activation_energy_eV_at_250_C": {"r²SCAN+rVV10": 1.65, "rev-vdW-DF2": 1.54, "optB88-vdW": 1.58}, "log10_rate_constant_per_second": {"r²SCAN+rVV10": [-6.7, -3.0, -0.4, 1.4], "rev-vdW-DF2": [-5.3, -1.9, 0.5, 2.2], "optB88-vdW": [-5.8, -2.3, 0.2, 2.0], "spread": [1.4, 1.1, 0.9, 0.8]}}, "log10_rate_per_site_per_second_if_it_were_the_only_reaction": {"r²SCAN+rVV10": [-6.7, -3.0, -0.4, 1.4], "rev-vdW-DF2": [-5.3, -1.9, 0.5, 2.2], "optB88-vdW": [-5.8, -2.3, 0.2, 2.0], "spread": [1.4, 1.1, 0.9, 0.8]}}]}, "notes_on_the_results": {"doubts": ["The layer is crowded, in that its weakest molecule gains 1.0 eV less than a lone one in r²SCAN+rVV10. Any one molecule's loss can relieve that, so a fast loss may only thin the layer.", "In C₄H₉S* → C₄H₉* + S* nothing was followed to the gas. Its products lie where the path ended, which may be far above their lowest places. So the molecule may decompose nearly as fast as it crosses that top."]}, "run_times": ["r²SCAN+rVV10 relaxation, with the learned potential PET-MAD choosing the steps, 3 runs (214 to 226 atoms): 287 to 1,534 s each on 16 vCPUs (AMD EPYC, Intel Xeon).", "a run of the DFT code that needed more memory, 3 runs (226 atoms): 2,051 to 2,308 s each on 16 vCPUs (Intel Xeon).", "r²SCAN+rVV10 single point, with a search for lower electronic states, 3 runs (226 atoms): 1,138 to 2,182 s each on 32 vCPUs (AMD EPYC, Intel Xeon).", "search for the step's paths with the learned potential PET-MAD and D3(BJ), 2 runs (226 atoms): 2,326 to 8,674 s each on 32 vCPUs (AMD EPYC).", "r²SCAN+rVV10 search for saddles and their ends in the DFT code, with the learned potential PET-MAD choosing the steps, 2 runs (226 atoms): 3,973 to 54,088 s each on 16 vCPUs (AMD EPYC, Intel Xeon).", "r²SCAN+rVV10 single point, with a search for lower electronic states, 4 runs (214 to 226 atoms): 3,114 to 4,779 s each on 16 vCPUs (AMD EPYC, Intel Xeon).", "rev-vdW-DF2 single point, with a search for lower electronic states, 3 runs (214 to 226 atoms): 1,091 to 3,781 s each on 16 vCPUs (AMD EPYC, Intel Xeon).", "optB88-vdW single point, with a search for lower electronic states, 3 runs (214 to 226 atoms): 1,120 to 4,011 s each on 16 vCPUs (AMD EPYC, Intel Xeon).", "RPBE single point, with a search for lower electronic states, 3 runs (214 to 226 atoms): 1,125 to 4,027 s each on 16 vCPUs (AMD EPYC, Intel Xeon).", "rev-vdW-DF2 single points on 2 structures in the DFT code, with a search for lower electronic states (226 atoms): 4,128 s on 16 vCPUs (AMD EPYC).", "optB88-vdW single points on 2 structures in the DFT code, with a search for lower electronic states (226 atoms): 3,964 s on 16 vCPUs (AMD EPYC).", "RPBE single points on 2 structures in the DFT code, with a search for lower electronic states (226 atoms): 2,710 s on 16 vCPUs (AMD EPYC).", "search for the lowest product with the learned potential PET-MAD and D3(BJ) (226 atoms): 1,176 s on 32 vCPUs (AMD EPYC).", "r²SCAN+rVV10 relaxation of a molecule in the DFT code, with the learned potential PET-MAD choosing the steps (12 atoms): 56 s on 8 vCPUs (Intel Xeon).", "r²SCAN+rVV10 single point of a molecule in the DFT code, with a search for lower electronic states (12 atoms): 130 s on 8 vCPUs (Intel Xeon).", "r²SCAN+rVV10 search near a path's top in the DFT code, with the learned potential PET-MAD choosing the steps (226 atoms): 6,108 s on 16 vCPUs (Intel Xeon).", "rev-vdW-DF2 single point of a molecule in the DFT code, with a search for lower electronic states (12 atoms): 18 s on 8 vCPUs (AMD EPYC).", "optB88-vdW single point of a molecule in the DFT code, with a search for lower electronic states (12 atoms): 19 s on 8 vCPUs (AMD EPYC).", "RPBE single point of a molecule in the DFT code, with a search for lower electronic states (12 atoms): 10 s on 8 vCPUs (AMD EPYC).", "r²SCAN+rVV10 force constants by finite differences in the DFT code, 2 runs (226 atoms): 2,562 to 5,567 s each on 16 vCPUs (AMD EPYC, Intel Xeon)."]}